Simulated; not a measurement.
{"formula": "C14H4O6", "space_group": "P2_1/c", "property": "orbital make-up of the electronic states", "method": {"name": "r²SCAN+rVV10, with Löwdin's projections of the states", "program": "our DFT code", "known_error": "In our tests on 61 crystals, our DFT code and VASP agreed within 0.05 eV on a centre and 1 point on a share nine times in ten, but another choice of orbitals often changes a share by 10 to 60% of itself, and typically moves a centre by 0.1 eV, or by 0.3 for an early metal's d and 0.7 for a metal's p."}, "notes": ["Our DFT code projects the states on free atoms' orbitals, made orthogonal by Löwdin's method, and our own script averages over energy, so counts and shares are approximate.", "A shell's centre is the mean energy of the middle 80% of its filled states, over all its element's atoms, and its marks are the means around their 10% and 90% points. Its count includes its share of the bonds, so a formally empty shell has one too.", "Energies are from the valence-band top, and states are counted down to −12 eV. A shell may have gaps between its marks, so its centre is a mean and needn't be a level. Weight in a distant band can pull a mark far out, and the centre too.", "The shares of the highest filled and the lowest empty state are means over any states that are degenerate with them. Those within 0.3 eV can differ, since a flatter band nearby can outweigh that state.", "The rest of the states lies in shells that aren't named, such as most elements' outer s, or in no orbital, as between the atoms."], "caution": "Some of these results are doubtful; see the notes after them.", "structure": {"cell": {"a": 7.824, "b": 5.224, "c": 12.257, "beta": 107.52}, "sites": [["C", "4e", 0.0078, 0.103, 0.4643], ["C", "4e", 0.1328, 0.5807, 0.6868], ["C", "4e", 0.1486, 0.7035, 0.1142], ["C", "4e", 0.1793, 0.2024, 0.4739], ["C", "4e", 0.1963, 0.0877, 0.8983], ["C", "4e", 0.3153, 0.6009, 0.1231], ["C", "4e", 0.3306, 0.1037, 0.553], ["H", "4e", 0.4337, 0.6793, 0.1844], ["H", "4e", 0.4602, 0.1877, 0.5609], ["O", "4e", 0.0377, -0.0108, 0.8251], ["O", "4e", 0.2551, 0.0268, 0.2547], ["O", "4e", 0.3329, -0.0102, 0.895]], "relaxed_in": "r²SCAN+rVV10", "starting_structure": "a measured one from the Crystallography Open Database"}, "values": {"filled_shells": {"C 2p": {"electrons_per_atom": 2.5, "centre_eV": -5.12, "lower_mark_eV": -10.0, "upper_mark_eV": -1.1}, "H 1s": {"electrons_per_atom": 0.7, "centre_eV": -5.29, "lower_mark_eV": -9.4, "upper_mark_eV": -2.7}, "O 2p": {"electrons_per_atom": 4.5, "centre_eV": -3.56, "lower_mark_eV": -7.8, "upper_mark_eV": -0.8}}, "shares_within_0.3_eV_of_the_valence_band_top_percent": {"C 2p": 76, "O 2p": 23, "the rest": 1}, "shares_within_0.3_eV_of_the_conduction_band_bottom_percent": {"C 2p": 76, "O 2p": 22, "the rest": 2}, "shares_of_the_highest_filled_state_percent": {"C 2p": 78, "O 2p": 21, "the rest": 1}, "shares_of_the_lowest_empty_state_percent": {"C 2p": 76, "O 2p": 22, "the rest": 2}}, "ground_state": {"method": "r²SCAN+rVV10", "program": "our DFT code", "energy_above_hull_meV_per_atom": 211, "magnetic_order": "none"}, "notes_on_the_results": {"notes": ["What a shell has below the lowest energy that is counted, as in the 2s bands of N, O and F, is left out, so its count can be short. That limit may run through a band here, so the marks and centres of C 2p may depend on it.", "The remaining notes are on the crystal's structure and ground state.", "Its volume ends 5% smaller than in the measured structure from which it began. The calculation leaves out thermal and zero-point expansion.", "In our tests on crystals of molecules, so narrow a gap in r²SCAN+rVV10 was typically 25 to 40% narrower than HSE06's, which may itself be too narrow."]}, "run_times": {"this_property": ["Our DFT code, r²SCAN+rVV10 single point with density of states (48 atoms, 60 k-points, 440-point k-mesh for the density of states): 2.8 min on 16 vCPUs (Intel Xeon)."]}}